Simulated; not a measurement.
{"film": "amorphous In–Ga oxide (In:Ga = 2:1)", "defect": "an oxygen vacancy", "method": "Plane-wave PAW DFT in VASP 6.6.1, with the potentials In_d, Ga_d_GW, Zn, O and H, at 450 eV, in a periodic amorphous cell of about 72 metal atoms, made self-consistent at the one k-point (¼, ¼, ¼). Each run begins with a rough one in PBEsol, which in a charged cell gives a BRMIX warning, as it starts from neutral atoms. Every run is a single point at a structure that r²SCAN relaxed in our DFT code, in a cell that a learned potential had quenched. A defect's structure is a minimum from a search about one site. It needn't be the lowest there, nor its charge the stable one. The cell has one defect for about 100 O, and a uniform background cancels any charge. Its O are matched to the perfect film's by the least movement, which also names any vacant site, and a distance from the defect is from the nearest of that site and its H. The O K edge is the absorption of X-rays by one O's 1s electron, in the dipole approximation, as the mean of three polarisations. The cell is made self-consistent, without spin, with a whole 1s electron or half of one taken from that O and from the cell, in the meta-GGA r²SCAN or LAK. With that density held, the empty levels are found at four special k-points. A line's energy is its level, plus the cost in total energy of the whole hole in the same functional, plus one constant for each method, which puts crystalline ZnO's highest peak at 537.6 eV, the median of seven published spectra, which span 1.1 eV. Lines are Gaussians, 1 eV wide at half height, and there are no vibrations or excitations of a second electron. Everything is for 528 to 548 eV. The edge is where the cross-section first reaches 0.25 Mb, the mean energy is weighted by it, and a peak is a maximum that stands out by 3% of the highest. An initial-state shift is the depth of r²SCAN's 1s level with no hole, less the mean in the perfect cell. For that, the levels of the half of the atoms that lie furthest from the defect are aligned with the perfect cell's. The O is the hydroxyl's, or at a vacancy the one within 4 Å whose level the vacancy changes most, up or down. It's compared with the O at the same site of the perfect film. A film's spectrum would be the mean over all its O. In, Ga and Zn count as bonded to O within 2.65, 2.35 and 2.5 Å, and to H within 2.45, 2.2 and 2.25, and H to O within 1.3.", "film's_making": "The film is modelled by 8 cubic, periodic and stoichiometric cells of 180 atoms, with no surface and no hydrogen of their own. A learned potential cooled each from a melt, at 10 K/ps from 1,900 to 700 K, at no pressure. r²SCAN relaxed the cells to zero pressure, though a cube keeps a shear stress of about 1 GPa, and aged them: it put a vacancy (neutral, and +2) or a proton at each O, or a hydride beside each metal atom, relaxed, undid that and relaxed again, and kept any form that was over 0.04 eV lower with no O–O or metal–metal bond. A wider search can still find lower ones. A sputtered or ALD film isn't made so, and its structure may differ.", "known_errors": "At three sites in r²SCAN with a whole hole, a 3×3×3 mesh in place of the four k-points changed the cross-section by 1% on average, and moved the edge and peaks by at most 0.1 eV, though a faint peak can come or go. No larger cell was tried, and no second code has repeated a spectrum.", "lab_check": "Six measured peaks of crystalline β-Ga₂O₃, In₂O₃ and Mg(OH)₂ were compared with our nearest ones. On the scale that we had fixed beforehand, from the highest peaks of ZnO and MgO, r²SCAN's with a whole hole were 1.0 eV off on average, or 30% of the peaks' spacing, which misses our bar of 15%. That matched different peaks of MgO, so after seeing the spectra we set the scale here on ZnO alone. On it the miss is 0.5 eV (15%) with a whole hole in either functional, which is no fresh test. Half a hole does as well on the oxides, but gives no separate first peak in the hydroxide. The heights weren't checked, and we found no measured spectrum of a film like these or of a defect.", "series": "O K edges: oxygen vacancies in amorphous In–Ga oxide (In:Ga = 2:1)", "cell": {"name": "cell 7, site 147", "atoms_with_no_defect": "In48 Ga24 O108", "side_Å": 13.21, "film's_density_g/cm³": 6.44}, "charge": "0", "metals_about_the_vacant_site_in_the_perfect_film": "In2Ga", "atoms_within_4_Å_of_the_defect_or_described_below,_by_their_numbers_in_this_cell,_xyz_in_Å": "the vacant site: 0.00 0.00 0.00; Ga 48: -0.93 1.23 0.65; In 6: -0.07 0.44 -1.81; In 10: 1.51 -1.26 1.38; O 120: -1.45 -0.02 2.02; O 116: -0.40 -2.32 1.00; O 144: 2.24 1.05 -1.30; O 78: 1.81 -2.06 -0.57; O 118: 0.34 2.63 1.00; O 176: -0.73 -1.50 -2.39; O 153: 1.87 0.58 2.23; In 12: -0.14 -2.84 -0.97; Ga 55: -2.17 -1.70 1.31; O 130: -0.25 2.59 -1.89; In 4: 2.45 1.96 0.74; O 99: -3.28 -0.69 0.14; O 174: -2.53 2.20 0.73; O 141: -1.64 1.00 -3.41; O 96: 0.99 0.76 -3.75", "about_this_form": ["In r²SCAN this form's highest filled level lies 0.3 to 0.7 eV under the conduction edge. "], "O": "atom 78", "is": "the most changed O within 4 Å", "neighbours_(and_how_many_O_each_metal_has)": "Ga at 1.93 Å (5 O), In at 2.13 Å (5 O), In at 2.14 Å (5 O)", "from_the_defect_Å": 2.8, "in_the_perfect_film": "Ga at 1.92 Å (5 O), In at 2.12 Å (6 O), In at 2.17 Å (5 O)", "moved_from_there_Å": 0.26, "initial-state_shift_in_r²SCAN_eV": -0.14, "of_which_the_change_from_the_perfect_film_eV": 0.41, "absorption_in_the_perfect_film": {"cross-section_in_Mb_at_every_0.5_eV_from_528_eV": {"r²SCAN, whole hole": "0.00 0.00 0.00 0.00 0.02 0.06 0.15 0.32 0.52 0.75 0.88 0.99 0.81 0.52 0.47 0.50 0.57 0.67 0.66 0.67 0.63 0.56 0.55 0.63 0.74 0.83 0.82 0.67 0.47 0.36 0.35 0.36 0.37 0.37 0.35 0.34 0.35 0.38 0.39 0.37 0.35", "r²SCAN, half a hole": "0.00 0.00 0.01 0.02 0.05 0.11 0.20 0.33 0.53 0.71 0.90 1.08 0.87 0.62 0.57 0.59 0.67 0.71 0.77 0.77 0.67 0.62 0.64 0.72 0.85 1.01 1.08 0.91 0.61 0.47 0.46 0.45 0.45 0.43 0.40 0.40 0.44 0.46 0.44 0.42 0.42", "LAK, whole hole": "0.00 0.00 0.00 0.00 0.02 0.06 0.16 0.32 0.52 0.74 0.88 0.99 0.80 0.52 0.48 0.51 0.57 0.66 0.64 0.63 0.58 0.51 0.51 0.58 0.69 0.79 0.80 0.67 0.50 0.38 0.34 0.34 0.35 0.35 0.33 0.33 0.35 0.38 0.39 0.36 0.35"}, "peaks_in_eV_(and_Mb)": {"r²SCAN, whole hole": "533.5 (0.99), 536.7 (0.68), 540.7 (0.84), 546.8 (0.40)", "r²SCAN, half a hole": "533.5 (1.08), 537.2 (0.79), 540.9 (1.08), 546.4 (0.47)", "LAK, whole hole": "533.5 (0.99), 536.6 (0.67), 540.8 (0.81), 546.8 (0.39)"}, "edge_eV": {"r²SCAN, whole hole": 531.32, "r²SCAN, half a hole": 531.21, "LAK, whole hole": 531.29}, "mean_energy_eV": {"r²SCAN, whole hole": 538.6, "r²SCAN, half a hole": 538.79, "LAK, whole hole": 538.56}}, "absorption_with_the_defect": {"cross-section_in_Mb_at_every_0.5_eV_from_528_eV": {"r²SCAN, whole hole": "0.00 0.00 0.00 0.00 0.01 0.07 0.23 0.48 0.63 0.69 0.70 0.80 0.82 0.66 0.60 0.59 0.51 0.49 0.56 0.66 0.63 0.59 0.55 0.59 0.68 0.73 0.75 0.67 0.51 0.39 0.36 0.37 0.38 0.37 0.37 0.39 0.41 0.43 0.45 0.42 0.36", "r²SCAN, half a hole": "0.00 0.00 0.00 0.01 0.05 0.14 0.33 0.53 0.68 0.70 0.68 0.86 0.92 0.80 0.74 0.65 0.58 0.60 0.70 0.73 0.69 0.65 0.64 0.70 0.75 0.83 0.93 0.86 0.66 0.52 0.47 0.45 0.43 0.43 0.46 0.48 0.48 0.52 0.52 0.45 0.40", "LAK, whole hole": "0.00 0.00 0.00 0.00 0.02 0.08 0.24 0.49 0.62 0.68 0.70 0.80 0.81 0.66 0.61 0.57 0.49 0.48 0.55 0.63 0.59 0.56 0.52 0.55 0.63 0.69 0.72 0.67 0.53 0.41 0.37 0.37 0.37 0.35 0.35 0.37 0.40 0.43 0.44 0.41 0.35"}, "peaks_in_eV_(and_Mb)": {"r²SCAN, whole hole": "533.8 (0.85), 537.6 (0.66), 540.8 (0.75), 547.0 (0.45)", "r²SCAN, half a hole": "532.3 (0.72), 533.8 (0.93), 537.3 (0.73), 541.1 (0.93), 546.7 (0.53)", "LAK, whole hole": "533.8 (0.83), 537.5 (0.63), 540.9 (0.72), 546.9 (0.44)"}, "edge_eV": {"r²SCAN, whole hole": 531.04, "r²SCAN, half a hole": 530.82, "LAK, whole hole": 531.01}, "mean_energy_eV": {"r²SCAN, whole hole": 538.67, "r²SCAN, half a hole": 538.77, "LAK, whole hole": 538.64}}, "change_from_the_perfect_film_eV": {"edge": {"r²SCAN, whole hole": -0.27, "r²SCAN, half a hole": -0.4, "LAK, whole hole": -0.28}, "mean energy": {"r²SCAN, whole hole": 0.07, "r²SCAN, half a hole": -0.02, "LAK, whole hole": 0.08}}, "run_times": ["r²SCAN ground state, with core levels and field gradients, in VASP, 2 runs (179 to 180 atoms): 583 to 745 s each on 16 vCPUs (AMD EPYC).", "r²SCAN single point with a core hole, and its absorption at that density, in VASP, 2 runs (179 to 180 atoms): 2,667 to 3,126 s each on 16 vCPUs (AMD EPYC).", "r²SCAN single point with half a core hole, and its absorption at that density, in VASP, 2 runs (179 to 180 atoms): 3,027 to 3,165 s each on 16 vCPUs (AMD EPYC, Intel Xeon).", "LAK single point with a core hole, and its absorption at that density, in VASP, 2 runs (179 to 180 atoms): 2,807 to 3,979 s each on 16 vCPUs (AMD EPYC, Intel Xeon).", "LAK ground state, with core levels and field gradients, in VASP, 2 runs (179 to 180 atoms): 754 to 886 s each on 16 vCPUs (AMD EPYC, Intel Xeon)."]}